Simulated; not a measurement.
{"formula": "ScPO4", "space_group": "I4_1/amd", "property": "the electronic and static permittivities, Born charges and optical vibrations at Γ", "method": {"name": "the dielectric response, starting from the crystal as relaxed in r²SCAN+rVV10", "program": "our DFT code", "run_in": "r²SCAN+rVV10", "as_run": ["Our DFT code calculated the response to a field by perturbation theory in r²SCAN, and the vibrations at Γ from displacements in r²SCAN+rVV10, for the relaxed crystal."], "by_quantity": ["birefringence: r²SCAN, of the electrons alone, at long wavelengths; in size", "electronic permittivity: r²SCAN", "refractive index: r²SCAN, of the electrons alone, at long wavelengths"], "in_general": "Perturbation theory gives the electronic permittivity and, except in most magnets, the Born charges. Where it can't take the ground state's functional, another stands in. Harmonic vibrations give the ions' part. Against measurements, r²SCAN's electronic permittivity was typically 5% off (HSE06's 2%), at worst 31% high or 66% low, and the top frequency 3%. Across 120 crystals, r²SCAN's static permittivity was typically 4% off below 20, and 21% above. Our DFT code gives the electrons' response and force constants. A repeat uses VASP. Our own scripts take slopes where runs give only forces or Berry phases, impose symmetry and sum rules, find the modes, and apply Gonze and Lee's formulas."}, "notes": ["Our DFT code calculated the response to a field by perturbation theory in r²SCAN, and the vibrations at Γ from displacements in r²SCAN+rVV10, for the relaxed crystal."], "values": {"electronic_permittivity": "3.55 (in r²SCAN)", "static_permittivity": 10.8, "refractive_index": "1.885 (in r²SCAN)", "birefringence": "0.123 (in r²SCAN)", "lowest_optical_vibration_at_Γ_in_cm⁻¹": 118, "highest_vibration_at_Γ_without_the_longitudinal_shift_in_cm⁻¹": 1086, "highest_vibration_at_Γ_with_the_longitudinal_shift_in_cm⁻¹": 1208}, "structure": {"origin_choice": 2, "cell": {"a": 6.565, "c": 5.79}, "sites": [["Sc", "4a", 0, 0.75, 0.125], ["P", "4b", 0, 0.25, 0.375], ["O", "16h", 0, 0.0692, 0.2066]], "relaxed_in": "r²SCAN+rVV10", "starting_structure": "a measured one from the Crystallography Open Database"}, "notes_on_the_results": {"notes": ["Electronic permittivity ε∞, with the ions held: 3.40 in the plane of a and b and 3.87 along c, with a mean of 3.55. Well below the gap and above the vibrations, the mean gives a refractive index of 1.885, and the birefringence is 0.123, with the higher index for a field along c.", "Born charges in e, as means over directions: Sc +4.00, P +3.91 (principal values +3.50, +3.50 and +4.71), O −1.98 (principal values −2.99, −1.87 and −1.06).", "Static permittivity, with the ions free and the cell held: 9.89 in the plane of a and b and 12.5 along c, with a mean of 10.8. Of the 7.20 that the ions add to the mean, 3.27 comes from the vibration at 281 cm⁻¹ (kinetic energy 63% Sc and 31% O), 2.52 from that at 329 cm⁻¹ (60% Sc and 40% O) and 0.63 from that at 992 cm⁻¹ (60% O and 40% P). The polar vibrations' mean frequency, weighted by what each adds and taken over inverse squares, is 324 cm⁻¹.", "Optical vibrations at Γ, without the longitudinal shift, run from 118 to 1086 cm⁻¹, and number 33. The lowest one's kinetic energy is 100% O, and the highest one's 63% O and 37% P. With the field that a long polar wave brings, the highest frequency in any direction is 1208 cm⁻¹, and that vibration's kinetic energy is 54% O and 46% P."]}, "run_times": {"this_calculation": ["Our DFT code, r²SCAN+rVV10 finite-difference Γ-point phonons with their ground state (12 atoms, 72 k-points): 18 s on 16 vCPUs (Intel Xeon).", "Our DFT code, r²SCAN DFPT permittivity and Born charges with their ground state (12 atoms, 72 k-points, further k-points of its own for the field's response): 8 s on 4 vCPUs (AMD EPYC).", "Together these used 5.3 vCPU-minutes."]}}